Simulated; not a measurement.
{"property": "core-level binding energies and their shifts (XPS)", "surface": "bare NiAl(110)", "species": "SiMe2(NMe2)2 (bis(dimethylamino)dimethylsilane), adsorbed whole. 2 of its N are each bonded to 1 Al of the surface.", "structure_from": "r²SCAN+rVV10 in our DFT code relaxed it, after a search with a learned potential. It's the lowest structure found in which the adsorbate stays whole, and its reactions, which may lead lower, weren't searched for. In that functional it lies at -1.13 eV from the clean slab and the free adsorbate.", "series": ["Core levels after adsorption of SiMe2(NMe2)2 on bare silicides and aluminides, changing the compound"], "slab": "The slab was cut from the bulk crystal, with 4 atomic layers. The lowest 2 are held at the bulk's places. Here its cell has 32 Ni, 32 Al, Si, 6 C, 18 H and 2 N in all, on 0.92 nm², which makes 1.08 of the added species per nm².", "definition": "A binding energy is the energy that takes one electron out of that atom's core shell, with the other electrons relaxed and the nuclei held, as in the main line of an X-ray photoelectron spectrum (XPS). It counts from the Fermi level. For a shift from a gas, the clean face's work function is added. A shift is this line less the other, so that a positive one is a higher binding energy. Its initial-state part is the change in the depth of the shell's Kohn–Sham level without a hole, and its final-state part is the rest, which is negative where the hole is better screened. Satellites, multiplets and vibrations are left out.", "method": "Plane-wave PAW DFT in VASP 6.6.1, in r²SCAN, RPBE and PBEsol, all on that one structure, with a cutoff of 450 eV, real-space projectors, Gaussian smearing of 0.15 eV, a Γ-centred 3×3 mesh, and the Coulomb kernel cut off across the vacuum. The PAW files are Ni, Al_GW, Si_GW, C, H and N_GW. Each energy is the difference of two self-consistent total energies, with and without the hole (ΔSCF). The hole is spherical and has no spin, and the rest of the core is frozen. The runs have no spin. The electron goes to the Fermi level. Our own classical correction, for a charge and its mirror image with the calculated dipole, takes out the repulsion of the hole's periodic images. Charges are Bader's, from critic2, and count the hole's own. They're only a rough guide to a shift, since a hole makes its atom's basin swell, and the border between two atoms of one element moves easily. So a species' gain of Bader electrons overstates what the hole draws from the slab, most of all where its atom is bonded to the surface. A bond here is a distance within about 0.4 Å of the sum of two covalent radii.", "scale": "The calculation gives only differences, so each functional is made to match one measured line of each element, which no shift depends on: Si 2p3/2 at 107.1 eV in SiH4 gas (our estimate from the 107.3 eV that Ozaki et al., 2016 give for Si 2p, which we take for the doublet's centre); N 1s at 405.52 eV in NH3 gas (as given by Jana and Herbert, 2023); C 1s at 290.84 eV in CH4 gas (as given by Wang and Chong, 2025); Al 2p3/2 at 72.7 eV from the Fermi level in aluminium (as given by Preobrajenski et al., 2021); Ni 2p3/2 at 852.8 eV from the Fermi level in NiAl (as given by Hsu et al., 1988).", "known_errors": "Our lab check was on faces of metals, clean and with atoms or small molecules. r²SCAN missed 19 measured shifts of the substrate's own top atoms by 0.07 eV on average, or 20% of their mean size (RPBE by 0.06 eV and PBEsol by 0.06 eV), and by 0.1 at most, and had the right sign in 15 of the 15 of 0.2 eV or more. It missed 34 binding energies by 0.20 eV on average, or 0.05% (RPBE by 0.26 eV and PBEsol by 0.27 eV), and by 0.7 at most. In a change of those from one species or surface to another it missed by 0.29 eV, or 23% of the changes' mean size. That met our own marks. It had no case like this one, with such a species on this sort of substrate, so these values' errors may be larger. The scale of Al is set in a metallic crystal, and carries over to other materials less well. On such scales r²SCAN's binding energies of gases were off from measurements by -0.1 to +0.1 eV for Sn, -1.2 to -0.3 eV for Ti, -1.1 to -0.3 eV for Cr, +0.3 to +0.4 eV for Fe and +0.2 to +0.9 eV for Co (at most 0.3%), and no other element was tested. A distance between such a line and another element's has that error too, and shifts between like compounds should be surer. On the molecules by which we chose the PAW files, r²SCAN's shifts differed on average from those of all-electron PySCF, whose whole core relaxes, by 0.18 eV for Si (7%; 6 molecules; 0.11 eV in the final-state part alone), 0.04 eV for N (1%; 8 molecules; 0.02 eV in the final-state part alone), 0.05 eV for C (1%; 10 molecules; 0.03 eV in the final-state part alone), 0.15 eV for Al (6%; 6 molecules; 0.09 eV in the final-state part alone) and 0.08 eV for Ni (8%; 3 molecules; 0.23 eV in the final-state part alone). In tests on Al, Cu or Ru, a line moved by 0.02 eV on average and 0.07 at most with the holes twice as far apart, at the same coverage (6 holes, in PBEsol); by 0.01 eV on average and 0.02 at most with a finer k-mesh (6 holes, in PBEsol); by 0.04 eV on average and 0.14 at most with a cutoff of 600 eV and exact projectors (6 holes, in r²SCAN). At the top of a tall species the holes' distance moved one by 0.11 eV. No thicker slab of a metal was tested. No shift of a surface species from a free molecule was checked against measurements, and such a one also has the error of the face's vacuum level. The lines are for this coverage, and include the field of the species in the other cells. In three PBEsol tests outside metals, a quarter of the coverage moved a line by 0.14 to 0.37 eV, or 14 to 27% of the species' change to the vacuum level. A line also depends on its structure: bonds 0.02 Å shorter moved one molecule's Hf 4f by 0.22 eV.", "substrate": {"about": "Its own lines are of a hole in a supercell of 128 atoms of the bulk crystal, at the slab's calculated lattice. The scales' crystals have lattices of their own, so even a pure metal's line can differ a little from the one that sets its scale.", "binding_energy_eV": {"Ni 2p3/2": {"r²SCAN": 852.87, "RPBE": 852.87, "PBEsol": 852.87}, "Al 2p3/2": {"r²SCAN": 72.42, "RPBE": 72.48, "PBEsol": 72.46}}, "clean_face's_work_function_eV": {"r²SCAN": 4.83, "RPBE": 4.62, "PBEsol": 4.81}, "work_function_with_the_species_in_r²SCAN_eV": 2.77}, "lines": [{"line": "Si 2p3/2", "atom": "Si1", "which_is": "Si in SiMe2(NMe2)2, bonded to 2 N and 2 C", "atoms_like_it_with_itself": 1, "bond_lengths_ang": {"N": [1.8, 1.8], "C": [1.85, 1.87]}, "height_over_the_clean_face's_outermost_heavy_atom_ang": 3.4, "doubt": "With a hole in every cell the work function is under 2 eV, so the species probably draws too many electrons. In one such test, putting the holes twice as far apart cut those by 30%, and the line by 0.11 eV.", "binding_energy_eV": {"r²SCAN": 102.25, "RPBE": 102.2, "PBEsol": 102.14}, "shifts": [{"from": "free SiMe2(NMe2)2's Si bonded to 2 N and 2 C", "eV": {"r²SCAN": 1.14, "RPBE": 0.97, "PBEsol": 1.04}, "initial-state_part_in_r²SCAN_eV": 2.81, "final-state_part_in_r²SCAN_eV": -1.67}], "in_r²SCAN": {"bader_charge_without_and_with_the_hole_e": [2.9, 2.3], "species'_gain_of_bader_electrons_with_the_hole": 0.4, "correction_for_the_hole's_images_already_included_eV": -0.12}}, {"line": "N 1s", "atom": "N2", "which_is": "N in SiMe2(NMe2)2, bonded to 2 C and Si, and to Al of the surface", "atoms_like_it_with_itself": 2, "bond_lengths_ang": {"C": [1.48, 1.49], "Si": [1.8], "surface Al": [2.31]}, "height_over_the_clean_face's_outermost_heavy_atom_ang": 2.6, "doubt": "With a hole in every cell the work function is under 2 eV, so the species probably draws too many electrons. In one such test, putting the holes twice as far apart cut those by 30%, and the line by 0.11 eV.", "binding_energy_eV": {"r²SCAN": 399.87, "RPBE": 399.86, "PBEsol": 399.95}, "shifts": [{"from": "free SiMe2(NMe2)2's N bonded to 2 C and Si", "eV": {"r²SCAN": 1.04, "RPBE": 0.87, "PBEsol": 0.95}, "initial-state_part_in_r²SCAN_eV": 3.22, "final-state_part_in_r²SCAN_eV": -2.18}], "in_r²SCAN": {"bader_charge_without_and_with_the_hole_e": [-1.57, -1.36], "species'_gain_of_bader_electrons_with_the_hole": 0.35, "correction_for_the_hole's_images_already_included_eV": -0.07}}, {"line": "C 1s", "atom": "C3", "which_is": "C in SiMe2(NMe2)2, bonded to 3 H and N", "atoms_like_it_with_itself": 4, "bond_lengths_ang": {"H": [1.09, 1.09, 1.1], "N": [1.48]}, "height_over_the_clean_face's_outermost_heavy_atom_ang": 3.0, "doubt": "With a hole in every cell the work function is under 2 eV, so the species probably draws too many electrons. In one such test, putting the holes twice as far apart cut those by 30%, and the line by 0.11 eV.", "binding_energy_eV": {"r²SCAN": 286.14, "RPBE": 286.1, "PBEsol": 286.04}, "shifts": [{"from": "free SiMe2(NMe2)2's C bonded to 3 H and N", "eV": {"r²SCAN": -0.07, "RPBE": -0.25, "PBEsol": -0.16}, "initial-state_part_in_r²SCAN_eV": 2.0, "final-state_part_in_r²SCAN_eV": -2.07}], "in_r²SCAN": {"bader_charge_without_and_with_the_hole_e": [0.27, -0.82], "species'_gain_of_bader_electrons_with_the_hole": 0.4, "range_of_the_like_atoms'_initial-state_shifts_from_this_one_eV": [-0.01, 0.1], "correction_for_the_hole's_images_already_included_eV": -0.07}}, {"line": "C 1s", "atom": "C4", "which_is": "C in SiMe2(NMe2)2, bonded to 3 H and Si", "atoms_like_it_with_itself": 2, "bond_lengths_ang": {"H": [1.09, 1.09, 1.09], "Si": [1.85]}, "height_over_the_clean_face's_outermost_heavy_atom_ang": 3.4, "doubt": "With a hole in every cell the work function is under 2 eV, so the species probably draws too many electrons. In one such test, putting the holes twice as far apart cut those by 30%, and the line by 0.11 eV.", "binding_energy_eV": {"r²SCAN": 284.99, "RPBE": 285.01, "PBEsol": 284.98}, "shifts": [{"from": "free SiMe2(NMe2)2's C bonded to 3 H and Si", "eV": {"r²SCAN": 0.24, "RPBE": 0.08, "PBEsol": 0.16}, "initial-state_part_in_r²SCAN_eV": 2.01, "final-state_part_in_r²SCAN_eV": -1.77}], "in_r²SCAN": {"bader_charge_without_and_with_the_hole_e": [-0.8, -1.46], "species'_gain_of_bader_electrons_with_the_hole": 0.4, "range_of_the_like_atoms'_initial-state_shifts_from_this_one_eV": [0.0, 0.34], "correction_for_the_hole's_images_already_included_eV": -0.11}}, {"line": "Al 2p3/2", "atom": "Al5", "which_is": "surface Al bonded to 6 Ni and 2 Al, and to N of the species", "atoms_like_it_with_itself": 2, "bond_lengths_ang": {"Ni": [2.51, 2.51, 2.51, 2.51, 2.73, 2.75], "Al": [2.85, 2.89], "species N": [2.31]}, "height_over_the_clean_face's_outermost_heavy_atom_ang": 0.3, "binding_energy_eV": {"r²SCAN": 72.67, "RPBE": 72.74, "PBEsol": 72.73}, "shifts": [{"from": "the substrate's own line", "eV": {"r²SCAN": 0.25, "RPBE": 0.26, "PBEsol": 0.28}, "initial-state_part_in_r²SCAN_eV": 0.44, "final-state_part_in_r²SCAN_eV": -0.19}], "in_r²SCAN": {"bader_charge_without_and_with_the_hole_e": [1.62, 0.16], "correction_for_the_hole's_images_already_included_eV": 0.0}}], "agreement_of_the_functionals": {"shifts_whose_sign_they_agree_on": 3, "shifts_whose_sign_they_disagree_on": 0, "other_shifts_within_0.1_eV_of_zero_in_one_or_more": 2, "their_mean_span": "0.14 eV, or 26% of the shifts' mean size"}, "clean_face's_top_atoms'_binding_energies_in_r²SCAN_eV": ["Al bonded to 6 Ni and 4 Al, 0.0 Å deep: 72.25", "Al bonded to 8 Ni and 6 Al, 2.1 Å deep: 72.27"], "structure": {"about": "In Å, with z along the outward normal. The atoms with lines are numbered, and the rest of the species and the slab's nearest atoms follow.", "cell_ang": [[11.43, 0.0, 0.0], [-5.715, 8.082, 0.0], [0.0, 0.0, 22.0]], "atoms": ["Si1 0.00 0.00 0.00", "N2 -1.51 0.58 -0.79", "C3 -1.88 1.96 -0.37", "C4 0.03 -1.85 0.05", "Al5 -1.43 0.56 -3.10", "C -0.01 0.62 1.77", "H -0.88 0.22 2.29", "H 0.88 0.26 2.29", "H -0.04 1.71 1.86", "H 0.93 -2.20 0.56", "H 0.01 -2.29 -0.94", "H -0.83 -2.22 0.61", "C 1.78 2.03 -0.40", "N 1.48 0.63 -0.80", "C 2.63 -0.20 -0.36", "H 0.96 2.70 -0.67", "H 1.97 2.10 0.68", "H 2.67 2.37 -0.94", "H 2.59 -1.19 -0.82", "H 2.68 -0.29 0.73", "H 3.56 0.28 -0.70", "C -2.62 -0.31 -0.38", "H -2.52 -1.29 -0.85", "H -3.56 0.12 -0.72", "H -2.67 -0.41 0.71", "H -1.08 2.66 -0.61", "H -2.10 1.99 0.71", "H -2.76 2.27 -0.93", "Al 1.42 0.56 -3.10", "Ni 0.00 -1.46 -3.56", "Ni -2.86 2.57 -3.57", "Ni -0.01 2.57 -3.58", "Ni -2.84 -1.46 -3.57", "Ni -2.87 -5.51 -3.58", "Ni -0.01 0.56 -5.43", "Ni -2.83 0.55 -5.47", "Ni -2.88 6.62 -3.57", "Al -1.43 -7.52 -3.43", "Al -4.30 0.56 -3.43", "Al -4.29 4.59 -3.40", "Al -1.44 -3.49 -3.40", "Al -1.43 2.58 -5.47", "Al -1.43 -1.46 -5.47", "Al -4.30 -3.48 -3.40", "Al -1.43 4.60 -3.39"]}, "run_times": ["the ground state of a slab in VASP, in PBEsol and then RPBE and then r²SCAN (91 atoms): 1,123 s on 16 vCPUs (AMD EPYC).", "a core hole of a slab in VASP, in PBEsol and then RPBE and then r²SCAN, 5 runs (91 atoms): 789 to 1,384 s each on 16 vCPUs (AMD EPYC, Intel Xeon)."]}